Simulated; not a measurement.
{"fragment": "CH2CHCH2", "formula": "C3H5", "covered_by": "Si*, 24 in the cell, or 15.2 a nm²", "face": "MnP-type RhSi(011)", "about": "Part of a network of reactions for the thermal atomic layer deposition of RhSi on itself. The slab was cut from the crystal at rev-vdW-DF2's lattice (a = 5.570, b = 3.107, c = 6.393 Å), and is 7.0 Å thick, with its lowest 50% of atoms held and Si outermost. In rev-vdW-DF2 it had the lowest surface energy of 38 endings of 9 low-index faces that aren't polar, each in its smallest cell, at chemical potentials midway between those of the film's equilibria with its two neighbouring solids. In rev-vdW-DF2's tests of this slab with Cl, CO and an adatom, a finer k-mesh than the energies' moved an energy of adsorption by up to 0.02 eV (1.2%), and more held layers by 0.05 eV (3.8%), where the percentages are of those energies' mean size. The film is taken to be this form of the crystal, though it may grow in another, or be amorphous.", "method": "Plane-wave PAW DFT in our DFT code. rev-vdW-DF2 made the structures and vibrations, from starts that learned potentials proposed, and r²SCAN+rVV10, optB88-vdW and RPBE are single points on those structures. optB88-vdW is close kin to rev-vdW-DF2, so their agreement shows little. RPBE has no dispersion, so it binds large fragments too weakly, to the slab and to each other. A star marks what is adsorbed. Energies are electronic, with no zero-point energy unless they say so. PET-MAD ran with D3 dispersion. The slab is Rh48Si48, with its lowest 48 atoms held, in a cell of 1.58 nm² by 25 Å, with a dipole correction. Its k-mesh is 2×2 shifted for structures and 2×2 shifted for energies, which are extrapolated from a Gaussian smearing of 0.2 eV. Each energy had a search for lower electronic states. rev-vdW-DF2's also tested for a magnet, and the other methods have spin only where it found one. In a bond or a structure the slab's atoms are marked (s) and the layer's (l), and z is from the slab's highest atom under the layer alone. Atoms count as bonded within 1.22 times the sum of their covalent radii plus 0.1 Å, and hollows of different stacking aren't told apart. Wavenumbers are with the slab held still, so by the reduced mass the stretch of a bond to one of its atoms is too low, by up to about half where that atom is much the lighter. The layer is held still too, so the stretch of a heavy atom's bond to one of its light atoms can be several times too low. The layer serves as the surface. Its atoms stay near their places in the lowest arrangement found in which all touch the slab, and none of the slab's moves by over about 1.8 Å. Each energy is taken against that layer alone. Whatever the equation names is added to the whole layer. Whether such a layer would form, or last at a process's temperature, isn't tested here.", "the_layer_alone_in_rev-vdW-DF2": {"copies_by_their_bonds": {"Si to 2 Rh and 1 Si": 8, "Si to 1 Si": 7, "Si to 1 Rh and 1 Si": 5, "Si to 1 Rh and 2 Si": 4}, "contacts_of_bonding_length_between_copies": {"Si–Si": 34}}, "known_errors": ["Against 9 binding energies of H, O and small molecules on Ru, Rh and Ir, derived from measurements, the mean absolute error was 0.33 eV (29% of the mean size) in rev-vdW-DF2, 0.49 (43%) in r²SCAN+rVV10, 0.33 (29%) in optB88-vdW and 0.29 (25%) in RPBE. In rev-vdW-DF2, all of them were too strong. RPBE's error is mostly that of NH₃ and two alkanes, which it binds too weakly or not at all. In rev-vdW-DF2, 7 differences between them of over 0.2 eV (0.61 on average) were 25% off, and 100% had the right sign. So rev-vdW-DF2 missed our pass mark (0.2 eV and 25%, with differences under 50% off and 85% right in sign). Trends between faces are barely tested. No measured case had a halogen, a precursor or a large ligand, or was on Mo or a compound.", "That check is of clean faces. Among spectators only two values were checked, water's binding among O on Ru and CO's barrier to burning among O on Rh (with 0.44 of a layer, against the measured 0.5), and the mean absolute error was 0.18 eV (20% of the mean size) in rev-vdW-DF2, 0.33 (37%) in r²SCAN+rVV10, 0.18 (21%) in optB88-vdW and 0.27 (30%) in RPBE. These are too few for a pass.", "A lower arrangement may exist. A fragment that is no step's reactant has seldom had such a start.", "Of 161 random states and tops on covered faces, a search twice as long from another seed found one lower by over 0.1 eV for 29 (18%), by 1.12 eV at most, and only a higher one for 25. It found one for 1 of the 2 that had none.", "In 14 random cases with no spin in the narrower cells, VASP's r²SCAN+rVV10 gave the saddles' heights over their two ends within 0.008 eV of this program's on average (1.0% of their mean size), and 0.04 eV at worst."], "search": "The learned potential PET-MAD relaxed 112 starts, and then 64 changes to the lowest. Another learned potential relaxed the lowest again, with more starts. DFT relaxed 2 of the proposed structures.", "reaction": "3 CH4(g) → CH2CHCH2* + 3.5 H2(g)", "its_energy_eV": {"covered": {"rev-vdW-DF2": 1.94, "r²SCAN+rVV10": 2.07, "optB88-vdW": 1.93, "RPBE": 2.98, "range": "1.05 eV, 47% of their mean size (0.14 eV without RPBE)", "signs": "agree"}, "clean": {"rev-vdW-DF2": 2.16, "r²SCAN+rVV10": 2.38, "optB88-vdW": 2.11, "RPBE": 3.05}}, "rise_from_the_clean_face_eV": {"rev-vdW-DF2": -0.22, "r²SCAN+rVV10": -0.31, "optB88-vdW": -0.18, "RPBE": -0.08, "range": "0.23 eV, 116% of their mean size (0.13 eV without RPBE)", "signs": "agree"}, "in_rev-vdW-DF2": {"bonded": "C to 1 Si (×3)", "bonded_on_the_clean_face": "C to 1 Si (×2)", "bonds_to_the_slab_Å": {"C1–Si(l)": [1.93], "C4–Si(l)": [1.91], "C6–Si(l)": [1.96]}, "own_bonds_Å": {"C1–H2": 1.1, "C1–H3": 1.11, "C1–C4": 1.55, "C4–H5": 1.1, "C4–C6": 1.55, "C6–H7": 1.11, "C6–H8": 1.1}, "bader_charge_e": -1.76, "bader_charges_e": {"C1": -0.63, "H2": 0.02, "H3": 0.02, "C4": -0.6, "H5": 0.02, "C6": -0.6, "H7": 0.01, "H8": 0.01}, "work_function_eV": {"the_layer_alone": 4.76, "with_it": 4.51}, "structure_Å": "C1 0.00 0.00 3.50; H2 0.36 -0.98 3.85; H3 -0.82 0.31 4.18; C4 1.16 1.02 3.55; H5 1.71 0.86 4.50; C6 0.79 2.52 3.47; H7 -0.15 2.71 4.03; H8 1.57 3.11 3.97; Si(l) -0.89 -0.33 1.81; Si(l) 2.28 0.66 2.05; Si(l) 0.41 3.35 1.73"}, "run_times": ["a search for a fragment's layers with the learned potential PET-MAD (132 atoms): 6,828 s on 16 vCPUs (AMD EPYC).", "anneals by molecular dynamics, and relaxations with a learned potential, and not DFT (120 atoms): 67 s on one shared H100.", "relaxations with a learned potential, and not DFT, 2 runs (120 to 128 atoms): 1 to 19 s each on one shared H100.", "rev-vdW-DF2 relaxation of a slab in our DFT code, 7 runs (120 to 128 atoms): 104 to 218 s each on 16 vCPUs (AMD EPYC, Intel Xeon).", "rev-vdW-DF2 single point on a slab in our DFT code, with a search for lower electronic states, 4 runs (120 to 128 atoms): 62 to 368 s each on 16 vCPUs (AMD EPYC, Intel Xeon).", "a search for a fragment's poses with the learned potential PET-MAD (128 atoms): 895 s on 16 vCPUs (AMD EPYC).", "r²SCAN+rVV10 single point on a slab in our DFT code, with a search for lower electronic states, 2 runs (120 to 128 atoms): 136 to 174 s each on 16 vCPUs (AMD EPYC).", "optB88-vdW single point on a slab in our DFT code, with a search for lower electronic states, 2 runs (120 to 128 atoms): 39 to 74 s each on 16 vCPUs (AMD EPYC).", "RPBE single point on a slab in our DFT code, with a search for lower electronic states, 2 runs (120 to 128 atoms): 42 to 45 s each on 16 vCPUs (Intel Xeon).", "rev-vdW-DF2 force constants of an adsorbate by finite differences in our DFT code, 2 runs (128 atoms): 705 to 926 s each on 16 vCPUs (AMD EPYC, Intel Xeon)."]}